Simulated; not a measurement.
{"formula": "Pd3ZnB", "space_group": "Cmmm", "property": "electric field gradients and quadrupole couplings", "method": {"name": "r²SCAN", "program": "our DFT code", "known_error": "In our tests on 74 crystals, 83 quadrupole couplings of various elements lay typically 10% from the measured ones, and within 25% four times in five, though small ones can be far off."}, "notes": ["The gradients are for atoms at rest. Vzz is the tensor's principal value of largest size. A coupling is the size of eQVzz/h, for the isotope's tabulated quadrupole moment Q (Stone, IAEA, INDC(NDS)-0833, 2021). A site's number counts its element's sites in the structure's order."], "caution": "Some of these results are doubtful; see the notes after them.", "structure": {"cell": {"a": 7.926, "b": 11.051, "c": 3.119}, "sites": [["Pd", "4i", 0, 0.315, 0], ["Pd", "8q", 0.2054, 0.1261, 0.5], ["Zn", "2a", 0, 0, 0], ["Zn", "2c", 0.5, 0, 0.5], ["B", "4e", 0.25, 0.25, 0]], "relaxed_in": "r²SCAN", "starting_structure": "a calculated one from the Alexandria database"}, "values": {"sites": {"Pd1": {"Vzz_1e21_V_per_m2": 5.82, "asymmetry": 0.37, "isotope": "105Pd", "quadrupole_coupling_size_MHz": 92.9, "highest_NQR_line_MHz": 27.2}, "Pd2": {"Vzz_1e21_V_per_m2": 4.95, "asymmetry": 0.45, "isotope": "105Pd", "quadrupole_coupling_size_MHz": 78.9, "highest_NQR_line_MHz": 22.8}, "Zn1": {"Vzz_1e21_V_per_m2": 2.59, "asymmetry": 0.86, "isotope": "67Zn", "quadrupole_coupling_size_MHz": 7.63, "highest_NQR_line_MHz": 2.06}, "Zn2": {"Vzz_1e21_V_per_m2": 3.96, "asymmetry": 1.0, "isotope": "67Zn", "quadrupole_coupling_size_MHz": 11.7, "highest_NQR_line_MHz": 3.09}, "B": {"Vzz_1e21_V_per_m2": 0.4, "asymmetry": 0.33, "Vzz_axis": "at 55° to its shortest bond (to Pd)", "isotope": "11B", "quadrupole_coupling_size_MHz": 0.395, "highest_NQR_line_MHz": 0.201}}}, "ground_state": {"method": "r²SCAN", "program": "our DFT code", "energy_above_hull_meV_per_atom": 63, "magnetic_order": "none"}, "notes_on_the_results": {"notes": ["By Löwdin's projections, B's p orbital along the axis of Vzz holds 0.80 electrons, and the two across it 0.85 each on average. These counts move charge from anions to cations, so they compare only between sites with like neighbours, and to about 0.03 electron. In our tests an imbalance of under 0.2 electron followed the gradient poorly.", "The gradient at Pd1 and Pd2 is what is left of large parts that cancel. In our repeats of gradients over 0.3 × 10²¹ V/m² that passed our other checks, our DFT code's and VASP's sizes differed by over a quarter at 3 of 36 sites of Pd and 12 of 55 of Pt.", "At Pd1, Pd2, Zn1 and Zn2, a coarser mesh of k-points may change the gradient by up to a quarter, or by 0.04 × 10²¹ V/m² where it is small.", "Where the asymmetry is near 1, Vzz's sign and axis say little."]}, "run_times": {"this_property": ["Our DFT code, r²SCAN single point with electric field gradients, 2 runs (10 atoms): 34 s (1,280 k-points) and 59 s (3,024 k-points) on 16 vCPUs (Intel Xeon).", "Our DFT code, r²SCAN single point (10 atoms, 720 k-points): 58 s on 4 vCPUs (Intel Xeon).", "Together these used 29 vCPU-minutes."]}}